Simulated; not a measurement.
{"formula": "C14H13F3O5", "space_group": "P-1", "property": "band gap", "method": {"name": "HSE06, without phonons or spin–orbit coupling, but for the values that name the coupling", "program": "dft", "known_error": "In our tests on crystals of molecules or rare-gas atoms, HSE06's gap was 2 to 4.6 eV narrower than our G₀W₀'s and 3.8 narrower than one measured band gap, though 0.3 above one edge of absorption."}, "notes": ["HSE06's band edges were sought on its k-mesh, at points where the ground state's bands lie at or near their edges, and where its own levels pointed to a narrower gap. So a place that symmetry doesn't fix is usually taken from those bands, and is only rough.", "Coordinates of k are in the reciprocal axes of the conventional cell."], "structure": {"cell": {"a": 6.355, "b": 10.023, "c": 10.83, "alpha": 68.38, "beta": 83.33, "gamma": 82.04}, "sites": [["C", "2i", 0.0358, 0.2156, 0.1752], ["C", "2i", 0.053, 0.9522, 0.2717], ["C", "2i", 0.0845, 0.4553, 0.1594], ["C", "2i", 0.1015, 0.5412, 0.76], ["C", "2i", 0.1087, 0.0802, 0.1474], ["C", "2i", 0.1374, 0.8129, 0.2505], ["C", "2i", 0.1482, 0.7803, 0.7423], ["C", "2i", 0.1559, 0.3331, 0.1281], ["C", "2i", 0.1906, 0.029, 0.7041], ["C", "2i", 0.219, 0.6594, 0.7092], ["C", "2i", 0.2681, 0.1414, 0.5709], ["C", "2i", 0.3683, 0.6003, 0.3324], ["C", "2i", 0.3644, 0.323, 0.0489], ["C", "2i", 0.3897, 0.1937, 0.0055], ["H", "2i", 0.0296, 0.0772, 0.0637], ["H", "2i", 0.1249, 0.9562, 0.3569], ["H", "2i", 0.1538, 0.4451, 0.7363], ["H", "2i", 0.1729, 0.549, 0.1201], ["H", "2i", 0.2552, 0.5196, 0.3634], ["H", "2i", 0.2877, 0.2103, 0.9253], ["H", "2i", 0.3605, 0.6618, 0.6425], ["H", "2i", 0.3755, 0.4221, 0.9616], ["H", "2i", 0.4283, 0.6185, 0.2298], ["H", "2i", 0.4358, 0.01, 0.8052], ["H", "2i", 0.4992, 0.5669, 0.397], ["H", "2i", 0.4457, 0.8324, 0.026], ["H", "2i", 0.495, 0.3151, 0.1099], ["O", "2i", 0.102, 0.7805, 0.1585], ["O", "2i", 0.2675, 0.7324, 0.3452], ["O", "2i", 0.2645, 0.8965, 0.6858], ["O", "2i", 0.2822, 0.0417, 0.8074], ["O", "2i", 0.3323, 0.0674, 0.1161], ["F", "2i", 0.1817, 0.135, 0.4665], ["F", "2i", 0.2165, 0.2765, 0.5718], ["F", "2i", 0.4797, 0.1219, 0.5514]], "relaxed_in": "r²SCAN+rVV10", "starting_structure": "a measured one from the Crystallography Open Database"}, "values": {"band_gap_eV": 4.94, "gap_type": "indirect, but nearly direct", "valence_top_at": "zone-boundary point k = (0, 0, 0.5)", "conduction_bottom_at": "near k = (0.21, −0.05, 0.39)", "least_direct_gap_eV": 4.96, "least_direct_gap_at": "near k = (0.13, −0.08, 0.42)", "band_gap_with_spin_orbit_eV": 4.94}, "ground_state": {"method": "r²SCAN+rVV10", "program": "dft", "energy_above_hull_meV_per_atom": 265, "band_gap_eV": 4.11, "magnetic_order": "none"}, "notes_on_the_results": {"notes": ["At their nearest, the two edges' k-points lie 0.23 Å⁻¹ apart.", "Spin–orbit coupling doesn't change the gap in r²SCAN on this structure, and so is taken not to change HSE06's.", "The remaining notes are on the crystal's structure and ground state.", "Its volume ends 7% smaller than in the measured structure from which it began. The calculation leaves out thermal and zero-point expansion."]}, "run_times": {"this_property": ["HSE06 single point with band energies (70 atoms, 12 k-points, bands at 8 k-points): 90 s on 32 vCPUs (Intel Xeon).", "r²SCAN single point, 2 runs (70 atoms): 12 s (18 k-points) and 42 s (72 k-points) on 16 vCPUs (Intel Xeon).", "r²SCAN single point with band energies, 3 runs (70 atoms, 18 k-points): from 29 s (bands at 15 k-points) to 41 s (bands at 52 k-points) on 16 vCPUs (Intel Xeon), summing to 1.9 min.", "r²SCAN+SOC single point with band energies (70 atoms, 18 k-points, with a search for the band edges over many further k-points): 52 s on 16 vCPUs (Intel Xeon).", "Together these used 1.8 vCPU-hours.", "Of these, the runs added for a study of the band edges with spin–orbit coupling (methods run: r²SCAN, r²SCAN+SOC) used 58 vCPU-minutes.", "A calculation may also rest on runs that weren't added for it."]}}